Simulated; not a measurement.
{"material": "amorphous SiO₂/largely crystalline HfO₂ with an oxide layer of 75% Mg and 25% Y", "family": "dipole layers between amorphous silica and largely crystalline hafnia", "design": {"dopant": "Mg", "codopant": "Y", "share": 25}, "added_cations_1e14_per_cm2": {"Mg": 5.44, "Y": 1.81}, "method": "Learned potentials made this structure. NEP89 quenched the two films, and PET-MAD relaxed them, and then, with every mass set to 25 u, melted the middle of the stack at 5000 K, held it at 3200 K for 4.5 ps, cooled it to 1400 K in 9 ps and then to 100 K, and relaxed it. r²SCAN at 500 eV (PAW, Γ point, dipole correction) then relaxed it for up to 12 steps, towards 0.12 eV/Å. Atoms tagged 0 stayed where the potentials put them, and those tagged 2 moved as one body. The undoped stacks' and crystalline oxides' values were calculated beforehand in the DFT code, with the same PAW files. A threshold shift is the vacuum step of a blank, which is the same stack with a layer of HfO₂, less this stack's.", "check_against_measurements": "This method missed its check: for six elements, differences between mean shifts were 0.32 V off, where 0.25 was allowed and predicting no change gives 0.44. That supports a large change's direction, and not its size. The other quantities are unchecked. Measured with Y alone, in other stacks: −0.14 V for 0.1 nm of its oxide, and −0.22 V for 0.7 nm (Zheng et al., IEEE Transactions on Electron Devices, 2022).", "limits": "There is no silicon channel, gate metal or fixed charge, and the layer was put at the interface by hand. The potentials have no explicit long-range electrostatics. PET-MAD's energies favour large dipoles more than r²SCAN's do, so it probably exaggerates differences between layers. The slab's free faces can set its gap. The melt's height is fixed by an assumed volume for each oxide, which the added thickness mostly repeats.", "note": "This is one small glass. Its step scatters from glass to glass by 0.6 to 1.2 V, depending on the layer, so only the mean of many is a prediction. A state's shares are as the DFT code divides it among the atoms, and another division would give other shares.", "zero_of_the_shifts": "The blank only adds HfO₂ to HfO₂, which should shift nothing, yet its vacuum step lies 0.26 ± 0.05 V from that of the stack with no layer, for an unknown cause. So the zero of these shifts is unsure by about that much, and those from the blank were mostly more negative than the measured ones.", "threshold_shift_of_all_cells_V": {"mean": -0.3, "standard_error": 0.068, "cells": 128, "mean_from_the_stack_with_no_layer": -0.035}, "r2SCAN": {"vacuum_step_hafnia_less_silica_eV": -1.436, "slab_gap_eV": 4.092, "highest_filled_state_shares": {"O": 0.95, "Si": 0.04, "Hf": 0.0, "Mg": 0.02, "Y": 0.0}, "lowest_empty_state_shares": {"O": 0.4, "Si": 0.0, "Hf": 0.59, "Mg": 0.01, "Y": 0.0}, "threshold_shift_V": -0.134, "largest_force_left_eV_per_angstrom": 0.062, "dopants": {"Mg": {"effective_coordination_number": 3.99, "oxygen_bond_angstrom": 2.028, "share_of_its_oxygens_on_Si": 0.63, "share_of_its_oxygens_on_Hf": 0.37}, "Y": {"effective_coordination_number": 5.34, "oxygen_bond_angstrom": 2.301, "share_of_its_oxygens_on_Si": 0.45, "share_of_its_oxygens_on_Hf": 0.55}}, "Si_O_Si_bridges": 42, "oxygens_on_one_Si": 12, "O_O_bonds": 0}, "structure_from_the_learned_potentials": {"cell_angstrom": [10.5, 10.5, 28.0], "elements": "O Si Si O O Si Si O O Si O O O O O O Si Si O O O O O Si O O O O O Si O O Si Si Si O O O O O Si O Si O O Si O Si O O O O O O Si Si Si O Si O Si O O O O O Si Si Si O O O O O O O Hf O O Hf Hf O Hf O Hf O O Hf O O O Hf O O Hf O Hf O O Hf O O O O Hf O O O Hf Hf O O O Hf O Hf O Hf O O O Hf O Hf O Hf O O O Hf O O Hf O O Hf O Hf O O O Hf O O Mg O Y O O O O Y Mg O Mg O O O Mg Mg Mg", "tags": "01110110100100100000110011110000010110001101001101000110001101001101100012212112121121211212222111121122221221122221211121122112121112212211212211111111111111111", "positions_angstrom": [[3.617, 1.126, 7.179], [10.026, 2.811, 12.356], [7.417, 2.094, 10.831], [8.077, 0.914, 9.968], [2.63, 7.328, 5.352], [7.695, 5.928, 13.995], [1.474, 1.191, 10.582], [6.095, 4.151, 5.59], [7.932, 9.535, 15.587], [1.507, 3.139, 5.975], [9.418, 0.23, 5.806], [1.278, 7.946, 9.484], [2.141, 4.634, 5.736], [0.182, 6.115, 5.798], [6.295, 2.879, 9.957], [10.441, 2.784, 5.643], [6.279, 2.517, 5.78], [1.749, 6.162, 6.128], [7.219, 9.412, 6.658], [8.988, 1.961, 7.729], [1.958, 10.362, 11.378], [8.683, 2.969, 11.41], [2.459, 2.173, 5.079], [8.832, 9.543, 6.759], [8.198, 4.441, 14.25], [3.789, 8.835, 10.167], [9.186, 8.187, 10.32], [10.404, 4.332, 12.785], [9.32, 8.074, 6.363], [2.61, 7.685, 8.448], [4.846, 8.746, 6.119], [6.202, 2.205, 7.379], [6.778, 5.261, 6.58], [9.031, 8.374, 15.501], [9.443, 6.507, 6.734], [0.228, 1.042, 9.591], [6.812, 1.478, 12.24], [1.699, 2.822, 7.57], [9.465, 6.393, 8.366], [7.808, 2.2, 5.328], [10.196, 5.955, 12.449], [5.749, 7.161, 10.991], [3.26, 8.761, 5.896], [0.074, 6.112, 10.9], [5.09, 1.649, 5.063], [9.194, 1.832, 6.104], [2.734, 1.73, 9.705], [3.363, 9.561, 11.594], [9.324, 9.931, 8.258], [8.536, 6.445, 12.623], [3.969, 6.852, 8.762], [2.619, 8.9, 7.374], [6.53, 4.688, 8.08], [3.362, 8.458, 12.787], [5.864, 0.129, 12.725], [3.077, 2.262, 8.206], [6.088, 8.315, 7.025], [6.265, 6.781, 6.535], [10.272, 7.226, 9.673], [0.88, 2.202, 11.718], [3.602, 1.123, 5.548], [4.53, 0.186, 11.786], [8.343, 5.433, 6.235], [1.749, 6.509, 7.736], [10.344, 8.895, 14.776], [6.082, 6.213, 14.001], [5.746, 3.326, 8.457], [9.297, 0.875, 8.903], [4.947, 7.735, 9.734], [5.972, 8.356, 8.658], [3.092, 10.142, 5.046], [4.138, 3.494, 8.306], [3.824, 1.181, 17.044], [0.235, 7.998, 20.931], [0.284, 9.749, 22.886], [6.472, 0.83, 17.454], [1.65, 9.748, 21.411], [6.65, 7.997, 17.445], [6.839, 2.609, 15.701], [6.899, 2.741, 21.429], [0.062, 7.998, 18.835], [5.487, 0.996, 20.941], [7.829, 2.673, 17.425], [2.221, 9.818, 15.423], [9.49, 4.492, 22.521], [9.087, 1.044, 17.118], [8.342, 9.745, 22.951], [10.413, 4.529, 18.815], [1.342, 6.269, 19.276], [8.01, 4.491, 21.143], [5.518, 0.472, 14.206], [6.898, 6.242, 21.429], [3.085, 9.746, 22.945], [8.344, 6.245, 22.951], [1.649, 2.747, 21.408], [6.584, 9.701, 19.354], [5.186, 8.056, 18.849], [3.02, 6.417, 15.412], [6.247, 5.064, 17.029], [6.902, 9.743, 21.425], [1.369, 9.693, 19.247], [4.025, 2.807, 19.005], [5.528, 2.741, 22.902], [5.483, 4.49, 20.943], [1.648, 6.248, 21.411], [2.765, 7.998, 21.127], [9.324, 9.755, 19.007], [8.013, 7.993, 21.138], [9.489, 7.994, 22.521], [5.156, 4.535, 18.75], [6.635, 6.178, 19.301], [5.484, 7.987, 20.942], [8.343, 2.741, 22.954], [9.491, 0.994, 22.52], [5.529, 6.239, 22.902], [2.616, 9.704, 17.404], [0.233, 4.496, 20.93], [5.071, 1.073, 18.897], [1.24, 0.888, 17.341], [9.209, 8.016, 17.144], [0.286, 2.747, 22.887], [2.482, 2.79, 17.369], [6.605, 2.881, 19.08], [4.232, 4.495, 22.523], [5.528, 9.743, 22.892], [2.637, 6.35, 17.418], [1.343, 7.977, 17.28], [2.767, 0.995, 21.125], [9.339, 2.761, 19.002], [4.232, 7.994, 22.523], [1.129, 4.781, 17.184], [4.071, 6.236, 18.947], [10.411, 1.008, 18.842], [2.763, 4.5, 21.127], [0.285, 6.245, 22.887], [7.797, 9.772, 17.642], [0.238, 1.001, 20.929], [4.233, 0.994, 22.522], [1.382, 2.755, 15.543], [1.362, 2.823, 19.117], [8.015, 0.994, 21.134], [7.785, 6.288, 17.598], [3.086, 2.746, 22.938], [3.086, 6.248, 22.942], [5.423, 1.245, 15.842], [6.566, 9.175, 12.518], [0.502, 0.642, 15.249], [0.528, 6.465, 13.73], [3.88, 8.078, 17.282], [8.975, 4.447, 17.069], [3.755, 4.419, 17.049], [0.072, 4.47, 15.201], [5.202, 7.653, 12.876], [9.624, 2.027, 13.732], [4.826, 5.506, 15.581], [9.301, 6.255, 18.972], [4.06, 9.858, 18.984], [8.371, 6.845, 15.217], [1.883, 7.957, 14.477], [7.636, 7.974, 11.321], [7.658, 2.528, 13.988]]}, "structure_after_r2SCAN": {"cell_angstrom": [10.5, 10.5, 28.0], "elements": "O Si Si O O Si Si O O Si O O O O O O Si Si O O O O O Si O O O O O Si O O Si Si Si O O O O O Si O Si O O Si O Si O O O O O O Si Si Si O Si O Si O O O O O Si Si Si O O O O O O O Hf O O Hf Hf O Hf O Hf O O Hf O O O Hf O O Hf O Hf O O Hf O O O O Hf O O O Hf Hf O O O Hf O Hf O Hf O O O Hf O Hf O Hf O O O Hf O O Hf O O Hf O Hf O O O Hf O O Mg O Y O O O O Y Mg O Mg O O O Mg Mg Mg", "tags": "01110110100100100000110011110000010110001101001101000110001101001101100012212112121121211212222111121122221221122221211121122112121112212211212211111111111111111", "positions_angstrom": [[3.617, 1.126, 7.179], [10.026, 2.956, 12.23], [7.418, 2.132, 10.798], [8.055, 0.919, 9.966], [2.63, 7.328, 5.352], [7.733, 6.163, 13.857], [1.458, 1.247, 10.561], [6.095, 4.151, 5.59], [8.106, 10.007, 15.291], [1.507, 3.139, 5.975], [9.418, 0.23, 5.806], [1.282, 8.01, 9.442], [2.141, 4.634, 5.736], [0.182, 6.115, 5.798], [6.272, 2.895, 9.954], [10.441, 2.784, 5.643], [6.279, 2.517, 5.78], [1.749, 6.162, 6.128], [7.219, 9.412, 6.658], [8.988, 1.961, 7.729], [1.955, 10.436, 11.366], [8.678, 3.07, 11.286], [2.459, 2.173, 5.079], [8.832, 9.543, 6.759], [8.316, 4.716, 14.188], [3.778, 8.896, 10.11], [9.203, 8.245, 10.267], [10.404, 4.472, 12.634], [9.32, 8.074, 6.363], [2.61, 7.685, 8.448], [4.846, 8.746, 6.119], [6.202, 2.205, 7.379], [6.778, 5.261, 6.58], [9.085, 8.733, 15.229], [9.443, 6.507, 6.734], [0.201, 1.059, 9.601], [6.825, 1.581, 12.233], [1.699, 2.822, 7.57], [9.465, 6.393, 8.366], [7.808, 2.2, 5.328], [10.18, 6.088, 12.303], [5.716, 7.226, 10.99], [3.26, 8.761, 5.896], [0.123, 6.161, 10.778], [5.09, 1.649, 5.063], [9.194, 1.832, 6.104], [2.732, 1.748, 9.698], [3.387, 9.681, 11.518], [9.324, 9.931, 8.258], [8.525, 6.571, 12.435], [3.969, 6.852, 8.762], [2.619, 8.9, 7.374], [6.53, 4.688, 8.08], [3.376, 8.612, 12.729], [5.872, 0.22, 12.685], [3.077, 2.262, 8.206], [6.088, 8.315, 7.025], [6.265, 6.781, 6.535], [10.278, 7.288, 9.608], [0.889, 2.307, 11.661], [3.602, 1.123, 5.548], [4.574, 0.287, 11.678], [8.343, 5.433, 6.235], [1.749, 6.509, 7.736], [10.427, 9.155, 14.494], [6.115, 6.341, 13.867], [5.746, 3.326, 8.457], [9.281, 0.875, 8.902], [4.923, 7.768, 9.724], [5.972, 8.356, 8.658], [3.092, 10.142, 5.046], [4.138, 3.494, 8.306], [3.76, 1.615, 16.822], [0.162, 8.482, 20.665], [0.211, 10.233, 22.62], [6.42, 1.3, 17.172], [1.577, 10.231, 21.145], [6.648, 8.472, 17.143], [6.636, 3.056, 15.402], [6.826, 3.224, 21.163], [0.046, 8.462, 18.564], [5.414, 1.479, 20.675], [7.699, 3.238, 17.133], [2.201, 10.254, 15.205], [9.417, 4.975, 22.255], [9.002, 1.624, 16.825], [8.269, 10.229, 22.685], [10.367, 5.004, 18.563], [1.297, 6.739, 19.012], [7.937, 4.974, 20.877], [5.447, 0.486, 14.162], [6.825, 6.725, 21.163], [3.012, 10.229, 22.679], [8.271, 6.728, 22.685], [1.576, 3.23, 21.142], [6.553, 10.177, 19.068], [5.184, 8.526, 18.571], [3.108, 6.795, 15.188], [6.323, 5.367, 16.862], [6.829, 10.226, 21.159], [1.322, 10.126, 18.996], [3.949, 3.243, 18.801], [5.455, 3.224, 22.636], [5.41, 4.974, 20.677], [1.575, 6.731, 21.145], [2.692, 8.481, 20.861], [9.282, 10.241, 18.655], [7.94, 8.476, 20.872], [9.416, 8.477, 22.255], [5.094, 4.954, 18.534], [6.577, 6.695, 19.04], [5.411, 8.47, 20.676], [8.27, 3.224, 22.688], [9.418, 1.478, 22.254], [5.456, 6.723, 22.636], [2.588, 10.159, 17.184], [0.16, 4.98, 20.664], [5.028, 1.521, 18.637], [1.172, 1.319, 17.125], [9.22, 8.401, 16.87], [0.213, 3.23, 22.621], [2.422, 3.22, 17.138], [6.536, 3.329, 18.836], [4.159, 4.978, 22.257], [5.455, 10.227, 22.626], [2.651, 6.803, 17.153], [1.339, 8.405, 17.01], [2.694, 1.479, 20.859], [9.23, 3.267, 18.752], [4.159, 8.477, 22.257], [1.163, 5.19, 16.96], [4.049, 6.686, 18.665], [10.305, 1.534, 18.577], [2.69, 4.983, 20.861], [0.212, 6.728, 22.622], [7.765, 10.274, 17.312], [0.165, 1.484, 20.663], [4.16, 1.477, 22.256], [1.378, 3.121, 15.312], [1.271, 3.275, 18.872], [7.942, 1.477, 20.868], [7.776, 6.756, 17.38], [3.013, 3.23, 22.672], [3.013, 6.732, 22.676], [5.301, 1.638, 15.573], [6.589, 9.282, 12.445], [0.439, 0.992, 15.044], [0.482, 6.632, 13.589], [3.871, 8.556, 17.03], [8.987, 4.944, 16.848], [3.771, 4.794, 16.817], [0.092, 4.84, 15.02], [5.191, 7.796, 12.848], [9.573, 2.205, 13.593], [4.873, 5.71, 15.382], [9.253, 6.732, 18.762], [4.021, 10.314, 18.758], [8.324, 7.248, 14.964], [1.927, 8.335, 14.286], [7.6, 8.085, 11.197], [7.677, 2.811, 13.837]]}, "run_times": ["melt and quench of 2 cells with the learned potential PET-MAD, 64 runs (161 atoms): 2,203 to 5,291 s each on 4 vCPUs (AMD EPYC, Intel Xeon).", "r²SCAN relaxation, 128 runs (161 atoms): 107 to 1,640 s each on 16 vCPUs (AMD EPYC, Intel Xeon).", "HSE06 single point, 4 runs (161 atoms): 355 to 599 s each on 16 vCPUs (AMD EPYC)."]}